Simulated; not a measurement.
{"formula": "CaCu2O4", "space_group": "I4_1/a", "property": "point defect", "of": {"defect": "Li on Ca's site"}, "method": {"name": "r²SCAN supercell at one k-point, searched from several starting structures in PBEsol, corrected for its size, and set against HSE06's band edges", "program": "VASP 6.6.1, with our DFT code for the band edges and the permittivity, and pydefect 0.10.1 for the correction", "known_error": "Twenty-four acceptors' levels were 0.26 eV from measured ones on average, and mostly too deep; formation energies were 0.5 eV off for Schottky and Frenkel pairs, nearly all in halides, and a like calculation of neutral oxygen vacancies was 0.8 eV off."}, "notes": ["Charges from +3 to −1 were calculated, in a supercell of 84 atoms whose images lie 10.2 Å apart. There, at one mean-value k-point, away from Γ, VASP relaxed 14 defect structures with PBEsol, and then, with r²SCAN, the best at each charge that the defect held. A relaxation stops, often at its first step in the second functional, once it is predicted to gain under 4 meV more in the first or 8 meV in the second, and that gain is counted. One that runs out of steps may have up to 50 meV left. The size correction (after Kumagai and Oba) uses a static permittivity of 10.1 to 14.5 by axis.", "The remaining notes are on the crystal's structure and ground state.", "In our tests on oxides and fluorides of Cu or Ag that is beyond divalent, the gap in r²SCAN was typically 45 to 65% narrower than HSE06's, which may itself be too wide."], "caution": "Some of these results are doubtful; see the notes after them.", "structure": {"origin_choice": 2, "cell": {"a": 5.706, "c": 9.391}, "sites": [["Ca", "4a", 0, 0.25, 0.125], ["Cu", "8d", 0, 0, 0.5], ["O", "16f", 0.1423, 0.0246, 0.3257]], "relaxed_in": "r²SCAN", "starting_structure": "a calculated one from the Materials Project"}, "values": {"host_band_gap_eV": 2.27, "stable_charges": [1, -1], "transition_levels": [{"charges": "+1/-1", "above_valence_band_eV": 0.71, "below_conduction_band_eV": 1.56}], "formation_energy_with_fermi_level_at_valence_band_top_eV": {"+1": 2.34, "-1": 3.75}, "formation_energy_with_fermi_level_in_mid_gap_eV": 2.62, "growth_for_these_energies": {"chemical_potentials_from_elements_at_0_K_eV": {"Li": -2.68, "Ca": -5.58}, "in_equilibrium_with": ["solid CaCu₃O₄ from the Materials Project", "solid Ca₂CuO₃ from the Materials Project", "solid Li₃CuO₃ from the Materials Project"]}}, "ground_state": {"method": "r²SCAN", "program": "our DFT code", "energy_above_hull_meV_per_atom": 0, "magnetic_order": "none"}, "notes_on_the_results": {"notes": ["Aligned by the mean electrostatic potential, HSE06's valence-band top lies 0.99 eV below r²SCAN's, and its conduction-band bottom 0.36 eV above r²SCAN's, whose gap is 0.91 eV with the supercell's settings. Unless it is said below, a deep level stays put while those edges move, so its depth changes by that edge's shift.", "The level (+1/−1) takes more than one electron at once (negative U), and there the charge 0 lies 0.21 eV higher with its hole self-trapped (and its self-interaction taken out).", "At a charge of −1, it has 8 O at 2.37 to 2.47 Å, where Ca had 8 O at 2.42 to 2.46 Å. At a charge of +1, it has 8 O at 2.03 to 2.58 Å, where Ca had 8 O at 2.42 to 2.46 Å, and lies 0.4 Å off the site, and one O atom has moved 0.8 Å off its site, and two O have formed a bond of 1.46 Å.", "By these energies the crystal can't form from O₂ at 1000 K and 1 bar (−1.10 eV for O), so the growth that needs the least of that gas is taken, whether or not it is the best.", "The following capture's numbers are only for information, and aren't settled, since one of its two states is never stable. At a charge of 0 the defect can capture an electron from the conduction-band bottom, which frees 1.78 eV. The atoms then move, by 0.9 amu^½ Å in mass-weighted distance, and give 0.15 eV to phonons, so the emission peaks at 1.63 eV. Of that relaxation, 0.08 eV is the correction for the cell's size, mostly for the ions' polarisation beyond it. The motion and its forces are only those within the cell. They relax too little within the cell for the phonons' energy to be told from noise, but by a classical estimate the band is 0.21 eV wide at half its height at 300 K. As it came, that energy is 50 meV, for a Huang–Rhys factor of 3.0, which is only for information. The two states' parabolas cross 4.4 eV up, which is the classical barrier to capture without light. Any error in HSE06's gap passes into these energies. This capture is at the level (0/−1), 0.49 eV above the valence-band top and 1.78 eV below the conduction-band bottom. That isn't among the levels above, since the state at a charge of 0 misses being stable by 0.21 eV where it comes nearest. In that state the hole traps itself. 28% of its orbital is on one O, with 10% on one Cu and 17% in all on two more O nearby. The first O's 2 bonds to Cu, of 1.82 Å, shorten by 0.01 Å, its bond to Ca, of 2.39 Å, lengthens by 0.06 Å, and its bond to Li, of 2.42 Å, lengthens by 0.19 Å.", "With the Fermi level at the valence-band top, the formation energy is 3.26 eV at a charge of 0. By these runs that charge is never stable.", "The level (+1/−1) lies inside r²SCAN's own valence band, and would leave the gap if it moved with that edge to HSE06's. This Li has no valence electron left to give once the defect's charge is −1, so at +1 the further holes are on the host's atoms. Only the nearest neighbours are listed, so longer bonds may be left out.", "The remaining notes are on the crystal's structure and ground state.", "Learned potentials relaxed some other structures of this formula and put them higher, and DFT didn't calculate them, so one may still be lower."]}, "run_times": {"this_property": ["Our DFT code, r²SCAN single point (14 atoms, 4×4×4 k-mesh): 4 s on 4 vCPUs (AMD EPYC 9R45).", "Our DFT code, HSE06 single point with band energies (14 atoms, 5×5×5 k-mesh, bands at 2 k-points): 71 s on 16 vCPUs (AMD EPYC).", "Our DFT code, r²SCAN single point with band energies (14 atoms, 5×5×5 k-mesh, bands at 4 k-points): 27 s on 4 vCPUs (AMD EPYC 7571).", "Our DFT code, r²SCAN DFPT Γ-point phonons, permittivity and Born charges with their ground state (14 atoms, 144 k-points, further k-points of its own for the field's response): 92 s on 16 vCPUs (AMD EPYC).", "pydefect, finite-size charge corrections, 22 runs: 2 to 3 s each on 4 vCPUs (AMD EPYC), summing to 50 s.", "Its runs, timed or not, include those on the perfect crystal, and any on an element, but not those behind its hull of competing phases."]}}